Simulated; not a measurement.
{"formula": "ZnGe2P", "space_group": "Pmm2", "property": "Bader charges", "method": {"name": "r²SCAN, with Bader's analysis of the density", "program": "our DFT code", "known_error": "In our tests on over 100 crystals, our DFT code's and VASP's mean charges of an element differed by 0.01 e in the median, and by about 0.3 e at most, in perchlorates, where our DFT code's match a calculation with all the electrons."}, "notes": ["Sites are numbered by element in the order of the structure's list, and are given only where an element's atoms differ by 0.05 e or more.", "A Bader charge is not an oxidation state: in a salt it's usually smaller, and in an alloy it also counts how the atoms share the space.", "Our own script averages the atoms' charges, and gives any maximum of the density on a bond between two like atoms of a non-metal or metalloid to those atoms.", "Electrons between the atoms, as in an electride, count as an atom's unless the density has a maximum there."], "values": {"mean_charges_e": {"Zn": 0.47, "Ge": 0.12, "P": -0.72}, "charges_of_unlike_sites_e": {"Ge1": -0.12, "Ge2": 0.37}, "mean_basin_volumes_Å3": {"Zn": 16.4, "Ge": 21.8, "P": 24.0}}, "structure": {"cell": {"a": 3.513, "b": 4.004, "c": 5.971}, "sites": [["Zn", "1a", 0, 0, 0], ["Ge", "1c", 0.5, 0, 0.3033], ["Ge", "1d", 0.5, 0.5, 0.543], ["P", "1b", 0, 0.5, 0.7947]], "relaxed_in": "r²SCAN", "starting_structure": "a calculated one from the Alexandria database"}, "ground_state": {"method": "r²SCAN", "program": "our DFT code", "energy_above_hull_meV_per_atom": 90, "magnetic_order": "none"}, "run_times": {"this_property": ["Our DFT code, r²SCAN single point with Bader charges (4 atoms, 2,464 k-points): 59 s on 4 vCPUs (Intel Xeon)."]}}